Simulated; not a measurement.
{"formula": "KCo3Fe(PO4)3", "space_group": "Pnnm", "property": "magnetic ground state among collinear orders", "method": {"name": "r²SCAN+U (U = 2.3 eV on Co and 2.5 eV on Fe)", "program": "dft", "known_error": "On oxides and halides with a U in our tests, it told rightly whether a magnet has a net moment or is an antiferromagnet in 158 of 184, missed measured ordered moments by 0.3 μB on average, and gave an order to 10 of 11 that really have none. Its competing phases and elements may have used any of our builds. Put on one zero, their energies agreed within 0.13 meV per atom in nine of ten, but about one magnetic run in fifty ended in another state."}, "notes": ["The moments are spins alone, and a site's is that within a sphere whose radius is about 0.4 of its atom's shortest bond.", "A label such as Co1 counts that element's sites, in the structure's order.", "In our tests on oxides, the gap in r²SCAN with a U missed measured ones by 0.5 eV on average, and was about as often too wide as too narrow."], "caution": "Some of these results are doubtful; see the notes after them.", "structure": {"cell": {"a": 9.682, "b": 16.552, "c": 6.189}, "sites": [["K", "4g", 0.2012, 0.0346, 0], ["Co", "4g", 0.0417, 0.5904, 0], ["Co", "8h", 0.2445, 0.297, 0.2508], ["Fe", "4g", 0.4841, 0.6406, 0], ["P", "4g", 0.0378, 0.2182, 0], ["P", "4g", 0.2887, 0.4617, 0], ["P", "4g", 0.4526, 0.1664, 0], ["O", "4g", 0.102, 0.3057, 0], ["O", "4g", 0.1208, 0.7752, 0], ["O", "4g", 0.131, 0.4766, 0], ["O", "4g", 0.3568, 0.5435, 0], ["O", "4g", 0.388, 0.8214, 0], ["O", "4g", 0.3813, 0.2528, 0], ["O", "8h", 0.0932, 0.6215, 0.2983], ["O", "8h", 0.0943, 0.1785, 0.2049], ["O", "8h", 0.1681, 0.9102, 0.3009]], "relaxed_in": "r²SCAN+U (U = 2.3 eV on Co and 2.5 eV on Fe)", "starting_structure": "a calculated one from the Materials Project"}, "values": {"magnetic_order": "ferrimagnetic", "kind_of_order_is_decided_in_this_method": false, "net_moment_μB_per_formula_unit": 7.0, "magnetisation_T": 0.33, "site_moments_μB": {"Co1": -2.57, "Co2": 2.61, "Fe": 3.44, "O1": 0.04, "O2": 0.05, "O3": -0.06, "O5": 0.05, "O6": 0.06, "O8": 0.04, "O9": 0.05}, "list_of_orders": [{"order": "the ground state's order (spins opposed in none of the Co2–Co2 pairs at 3.08 Å, none of the Co1–Co1 pairs at 3.10 Å, none of the Co2–Fe pairs at 3.22 Å and all of the Co1–Co2 pairs at 3.68 Å)", "energy_meV_per_magnetic_atom": -2.9}, {"order": "spins opposed in none of the Co2–Co2 pairs at 3.08 Å, none of the Co1–Co1 pairs at 3.10 Å, none of the Co2–Fe pairs at 3.22 Å and 3/4 of the Co1–Co2 pairs at 3.68 Å", "energy_meV_per_magnetic_atom": -2.6}, {"order": "spins opposed in none of the Co2–Co2 pairs at 3.08 Å, all of the Co1–Co1 pairs at 3.10 Å, none of the Co2–Fe pairs at 3.22 Å and all of the Co1–Co2 pairs at 3.68 Å", "energy_meV_per_magnetic_atom": -2.6}, {"order": "Co opposed to Fe (spins opposed in none of the Co2–Co2 pairs at 3.08 Å, none of the Co1–Co1 pairs at 3.10 Å, all of the Co2–Fe pairs at 3.22 Å and none of the Co1–Co2 pairs at 3.68 Å)", "energy_meV_per_magnetic_atom": -0.1}, {"order": "parallel spins", "energy_meV_per_magnetic_atom": 0}, {"order": "spins opposed in all of the Co2–Co2 pairs at 3.08 Å, none of the Co1–Co1 pairs at 3.10 Å, half of the Co2–Fe pairs at 3.22 Å and half of the Co1–Co2 pairs at 3.68 Å", "energy_meV_per_magnetic_atom": 2.1}]}, "ground_state": {"method": "r²SCAN+U", "program": "dft", "energy_above_hull_meV_per_atom": 1}, "notes_on_the_results": {"notes": ["By their coarse meshes of k-points, the list's energies can be several meV off.", "The magnetic order is undecided, since the lowest states are too close to rank with confidence. One of them has a net moment of 2.0 μB per formula unit, and the values are for another. Spins are parallel out to 3.22 Å, and opposed in all of the Co1–Co2 pairs at 3.68 Å and in none of the Co2–Fe pairs at 3.74 Å.", "This is the lowest state found from 83 collinear starts. The list's distances and energies, per Co or Fe atom, are from rougher runs with fewer k-points, on the structure relaxed from parallel spins. With the full k-points, and relaxed only where that promised a gain, this state lies 2.9 meV per Co or Fe atom below parallel spins. Relaxing this order promised next to no gain, so its structure is the one to which the parallel start relaxed. The list leaves out further states, from −2.4 up.", "The electrons with a U may settle in several states, and this is the lowest that a search found in this cell."]}}